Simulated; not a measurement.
{"formula": "Na8Cu5O10", "space_group": "Cm", "property": "orbital make-up of the electronic states", "method": {"name": "r²SCAN, with Löwdin's projections of the states", "program": "our DFT code", "known_error": "In our tests on 61 crystals, our DFT code and VASP agreed within 0.05 eV on a centre and 1 point on a share nine times in ten, but another choice of orbitals often changes a share by 10 to 60% of itself, and typically moves a centre by 0.1 eV, or by 0.3 for an early metal's d and 0.7 for a metal's p."}, "notes": ["Our DFT code projects the states on free atoms' orbitals, made orthogonal by Löwdin's method, and our own script averages over energy, so counts and shares are approximate.", "A shell's centre is the mean energy of the middle 80% of its filled states, over all its element's atoms, and its marks are the means around their 10% and 90% points. Its count includes its share of the bonds, so a formally empty shell has one too.", "What a shell has below the lowest energy that is counted, as in the 2s bands of N, O and F, is left out, so its count can be short.", "Energies are from the valence-band top, and states are counted down to −12 eV. A shell may have gaps between its marks, so its centre is a mean and needn't be a level. Weight in a distant band can pull a mark far out, and the centre too.", "The shares of the highest filled and the lowest empty state are means over any states that are degenerate with them. Those within 0.3 eV can differ, since a flatter band nearby can outweigh that state.", "The rest of the states lies in shells that aren't named, such as most elements' outer s, or in no orbital, as between the atoms. Most metals' empty p shells aren't projected on, so their neighbours' counts and shares take in part of that weight.", "The remaining notes are on the crystal's structure and ground state.", "r²SCAN can choose the wrong magnetic order, or give one to a crystal that really has none."], "caution": "The crystal's structure or ground state is in some doubt; see the notes after the results.", "values": {"filled_shells": {"Cu 3d": {"electrons_per_atom": 9.1, "centre_eV": -3.24, "lower_mark_eV": -5.5, "upper_mark_eV": -1.4}, "O 2p": {"electrons_per_atom": 5.2, "centre_eV": -3.3, "lower_mark_eV": -5.6, "upper_mark_eV": -1.2}}, "shares_within_0.3_eV_of_the_valence_band_top_percent": {"O 2p": 58, "Cu 3d": 36, "the rest": 6}, "shares_within_0.3_eV_of_the_conduction_band_bottom_percent": {"O 2p": 53, "Cu 3d": 39, "the rest": 8}, "shares_of_the_highest_filled_state_percent": {"O 2p": 60, "Cu 3d": 35, "the rest": 5}, "shares_of_the_lowest_empty_state_percent": {"O 2p": 49, "Cu 3d": 39, "the rest": 12}}, "structure": {"cell": {"a": 8.219, "b": 13.892, "c": 5.648, "beta": 111.67}, "sites": [["Na", "2a", 0, 0, 0], ["Na", "2a", 0.4305, 0, 0.9373], ["Na", "4b", 0.1119, 0.1337, 0.6834], ["Na", "4b", 0.1728, 0.3881, 0.7212], ["Na", "4b", 0.4386, 0.2195, 0.94], ["Cu", "2a", 0.323, 0, 0.364], ["Cu", "4b", 0.2912, 0.4006, 0.304], ["Cu", "4b", 0.2991, 0.1989, 0.3342], ["O", "2a", 0.7342, 0, 0.0511], ["O", "2a", 0.8732, 0, 0.56], ["O", "4b", 0.2361, 0.29, 0.08], ["O", "4b", 0.263, 0.0996, 0.1064], ["O", "4b", 0.3391, 0.2994, 0.5553], ["O", "4b", 0.3648, 0.108, 0.5936]], "relaxed_in": "r²SCAN", "starting_structure": "a calculated one from the Materials Project"}, "ground_state": {"method": "r²SCAN", "program": "our DFT code", "energy_above_hull_meV_per_atom": 0, "magnetic_order": "antiferromagnetic"}, "notes_on_the_results": {"notes": ["The remaining notes are on the crystal's structure and ground state.", "Without a U, the gap in r²SCAN of a compound with moments on an open d shell can be several times too narrow."]}, "run_times": {"this_property": ["Our DFT code, r²SCAN single point with density of states (46 atoms, 75 k-points, 486-point k-mesh for the density of states, spin-polarised): 7.8 min on 16 vCPUs (AMD EPYC)."]}}